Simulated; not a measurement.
{"formula": "ScZrCu2Sn2", "space_group": "P3m1", "property": "optical response and colour of a metal", "method": {"name": "r²SCAN", "program": "dft", "known_error": "In our tests on 21 metals, its reflectance near 633 nm missed the measured one by 4 percentage points in the median, but by 19 to 28 in copper, TiN and AuAl₂, and in an earlier test by 38 in VN."}, "notes": ["The spectrum is that of independent particles, without local fields or spin–orbit coupling. The free electrons' damping isn't calculated, but taken as 0.1 eV. The transitions between bands are smeared by 0.1 eV, and their lifetimes, which would smooth peaks and dips, are left out.", "A reflectance is a flat surface's at normal incidence, and the colour is that of its mirror reflection in daylight. They and ε are means over polarisations. The film is free-standing and has that mean ε, and the sunlight is AM1.5G. The sphere is far smaller than the wavelength, and a value for a range is a mean over photon energy.", "r²SCAN puts the filled d bands of Cu too high, so any transitions from them begin too low, in a true metal by some tenths of an eV.", "The lowest plasmon is taken as the first energy at which ε₁ rises through zero with an ε₂ under 2, or under 5 if that zero is sharp. The strongest peak of energy loss can lie far higher. Over 8 eV ε₁ often grazes zero, so the plasmon can be many eV wide, and another zero could have counted. Its energy hasn't been tested against measurement."], "values": {"unscreened_plasma_energy_of_free_electrons_eV": 2.62, "polarisation_of_plasmon_and_onset": "none, as they are those of the mean ε", "lowest_plasmon_eV": 14.56, "interband_onset_eV": null, "reflectance_percent": {"450 nm": 47, "550 nm": 50, "633 nm": 52, "650 nm": 53}, "permittivity_at_633_nm": {"ε1": 4.8, "ε2": 23}, "interband_ε2": {"0.5 eV": 14, "0.75 eV": 17, "1 eV": 21, "1.25 eV": 20, "1.5 eV": 22, "2 eV": 22, "3 eV": 16, "5 eV": 12}, "colour_CIELAB": {"L*": 76, "a*": 1, "b*": 3, "C*": 4}, "sunlight_absorbed_by_an_opaque_piece_percent": 50, "daylight_through_a_10_nm_film_percent": 24, "width_of_hyperbolic_range_eV": 0.0, "absorption_of_a_small_sphere_in_water_um2_per_um3": {"400 to 700 nm": 12, "700 to 1350 nm": 3.8}, "mean_interband_ε2_from_800_to_2500_nm": 19}, "structure": {"cell": {"a": 4.418, "c": 6.715}, "sites": [["Sc", "1a", 0, 0, 0], ["Zr", "1a", 0, 0, 0.4991], ["Cu", "1b", "1/3", "2/3", 0.1739], ["Cu", "1c", "2/3", "1/3", 0.6671], ["Sn", "1b", "1/3", "2/3", 0.764], ["Sn", "1c", "2/3", "1/3", 0.2563]], "relaxed_in": "r²SCAN", "starting_structure": "a calculated one from the Open Quantum Materials Database"}, "ground_state": {"method": "r²SCAN", "program": "dft", "energy_above_hull_meV_per_atom": 20, "magnetic_order": "none"}, "notes_on_the_results": {"notes": ["The free electrons' plasma energy is 2.62 eV (2.6 across c and 2.7 along c). The mean ε₁ first rises through zero at 0.44 eV, but with an ε₂ of 22 that is too damped to count as a plasmon. The lowest zero that is sharp, or has little loss, is the plasmon at 14.56 eV.", "Up to 8 eV, the mean ε₂ of the transitions between bands has a local peak of 26 at 1.8 eV. It is already over 1 at 0.3 eV, the lowest energy that is looked at, so no onset is given. A clear window, in which it stays under 1 just above the plasmon, is looked for only where the plasmon lies under 5 eV.", "At 633 nm, by axis, ε is 8.0 + 18i across c and −1.8 + 32i along c. Depending on the polarisation, it reflects 47% across c and 62% along c, a contrast of 14 points by the unrounded values.", "The absorption of a small sphere of it in water has no strong, clear peak between 0.5 and 5 eV, but rises to 44 μm² per μm³ by 5 eV. The sphere's plasmon needs ε₁ near −3.5 and a small ε₂.", "From 2.86 eV to 3.38 eV, ε₁ is negative for one polarisation and positive for another, and that is the widest of several such stretches. But to count as hyperbolic it has to be larger in size than ε₂ in both, and no such range is 0.05 eV wide. Within that stretch it comes nearest at 3.04 eV, where ε is 4.4 + 16i across c and −1.4 + 14i along c."]}, "run_times": {"this_property": ["r²SCAN single point with independent-particle optics (6 atoms, 700 k-points, 89 bands, k·p interpolation between the k-points): 92 s on 4 vCPUs (AMD EPYC)."]}}